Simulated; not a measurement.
{"formula": "C8H20AuClN4O2", "space_group": "C2/c", "property": "electric field gradients and quadrupole couplings", "method": {"name": "r²SCAN+rVV10", "program": "dft", "known_error": "These runs use's own PAW data, which differ from the ground state's."}, "notes": ["The gradients are for atoms at rest. Vzz is the tensor's principal value of largest size. A coupling is the size of eQVzz/h, for the isotope's tabulated quadrupole moment Q (Stone, IAEA, INDC(NDS)-0833, 2021). A site's number counts its element's sites in the structure's order.", "Spin–orbit coupling is left out, which can move the gradients at and beside Au. In our tests it moved some heavy elements' by next to nothing, and Bi's in Bi₂Se₃ by over half.", "Our tests had no ²H, and no ¹⁴N in a molecule. Where water or a CH₃, NH₃ or NH₄ group turns, a measured coupling is an average, and can be far smaller.", "The remaining notes are on the crystal's structure and ground state.", "In a crystal of molecules, the gap in r²SCAN+rVV10 was typically 35 to 45% narrower than by G₀W₀ in our tests."], "caution": "Some of these results are doubtful; see the notes after them.", "structure": {"cell": {"a": 12.47, "b": 6.729, "c": 15.918, "beta": 108.31}, "sites": [["N", "8f", 0.113, 0.3479, 0.453], ["N", "8f", 0.1207, 0.3555, 0.597], ["H", "8f", 0.0202, 0.2028, 0.6582], ["H", "8f", 0.0779, 0.2896, 0.3915], ["H", "8f", 0.0942, 0.41, 0.7171], ["H", "8f", 0.1256, 0.0056, 0.8031], ["H", "8f", 0.1307, 0.3471, 0.9847], ["H", "8f", 0.1768, 0.4707, 0.6081], ["H", "8f", 0.1742, 0.4219, 0.8938], ["H", "8f", 0.1938, 0.0098, 0.6894], ["H", "8f", 0.2222, 0.2824, 0.2618], ["H", "8f", 0.26, 0.4777, 1.0032], ["Au", "4a", 0, 0, 0], ["C", "8f", 0.0855, 0.2642, 0.5191], ["C", "8f", 0.1007, 0.2822, 0.6765], ["C", "8f", 0.1729, 0.4651, 0.9594], ["C", "8f", 0.1961, 0.1459, 0.7282], ["O", "8f", 0.1878, 0.1011, 0.8132], ["Cl", "4e", 0, 0.2119, 0.25]], "relaxed_in": "r²SCAN+rVV10", "starting_structure": "a measured one from the Crystallography Open Database"}, "values": {"sites": {"N1": {"Vzz_1e21_V_per_m2": -6.72, "asymmetry": 0.45, "isotope": "14N", "quadrupole_coupling_size_MHz": 3.32, "highest_NQR_line_MHz": 2.86}, "N2": {"Vzz_1e21_V_per_m2": -6.44, "asymmetry": 0.29, "isotope": "14N", "quadrupole_coupling_size_MHz": 3.18, "highest_NQR_line_MHz": 2.62}, "H1": {"Vzz_1e21_V_per_m2": 2.56, "asymmetry": 0.07, "isotope": "2H", "quadrupole_coupling_size_MHz": 0.177, "highest_NQR_line_MHz": 0.136}, "H2": {"Vzz_1e21_V_per_m2": 3.08, "asymmetry": 0.21, "isotope": "2H", "quadrupole_coupling_size_MHz": 0.213, "highest_NQR_line_MHz": 0.171}, "H3": {"Vzz_1e21_V_per_m2": 2.53, "asymmetry": 0.06, "isotope": "2H", "quadrupole_coupling_size_MHz": 0.175, "highest_NQR_line_MHz": 0.134}, "H4": {"Vzz_1e21_V_per_m2": 3.33, "asymmetry": 0.16, "isotope": "2H", "quadrupole_coupling_size_MHz": 0.23, "highest_NQR_line_MHz": 0.181}, "H5": {"Vzz_1e21_V_per_m2": 2.52, "asymmetry": 0.07, "isotope": "2H", "quadrupole_coupling_size_MHz": 0.174, "highest_NQR_line_MHz": 0.134}, "H6": {"Vzz_1e21_V_per_m2": 2.98, "asymmetry": 0.2, "isotope": "2H", "quadrupole_coupling_size_MHz": 0.206, "highest_NQR_line_MHz": 0.165}, "H7": {"Vzz_1e21_V_per_m2": 2.65, "asymmetry": 0.07, "isotope": "2H", "quadrupole_coupling_size_MHz": 0.183, "highest_NQR_line_MHz": 0.141}, "H8": {"Vzz_1e21_V_per_m2": 2.49, "asymmetry": 0.08, "isotope": "2H", "quadrupole_coupling_size_MHz": 0.172, "highest_NQR_line_MHz": 0.132}, "H9": {"Vzz_1e21_V_per_m2": 2.51, "asymmetry": 0.07, "isotope": "2H", "quadrupole_coupling_size_MHz": 0.174, "highest_NQR_line_MHz": 0.133}, "H10": {"Vzz_1e21_V_per_m2": 2.58, "asymmetry": 0.07, "isotope": "2H", "quadrupole_coupling_size_MHz": 0.178, "highest_NQR_line_MHz": 0.137}, "Au": {"Vzz_1e21_V_per_m2": -99.9, "asymmetry": 0.05, "Vzz_axis": "towards a neighbouring C", "isotope": "197Au", "quadrupole_coupling_size_MHz": 1322, "highest_NQR_line_MHz": 661}, "C1": {"Vzz_1e21_V_per_m2": 4.67, "asymmetry": 0.85}, "C2": {"Vzz_1e21_V_per_m2": 3.02, "asymmetry": 0.28}, "C3": {"Vzz_1e21_V_per_m2": 2.98, "asymmetry": 0.15}, "C4": {"Vzz_1e21_V_per_m2": 3.66, "asymmetry": 0.31}, "O": {"Vzz_1e21_V_per_m2": -15.9, "asymmetry": 0.93, "isotope": "17O", "quadrupole_coupling_size_MHz": 9.86, "highest_NQR_line_MHz": 2.64}, "Cl": {"Vzz_1e21_V_per_m2": 2.71, "asymmetry": 0.81, "isotope": "35Cl", "quadrupole_coupling_size_MHz": 5.36, "highest_NQR_line_MHz": 2.96}}}, "ground_state": {"method": "r²SCAN+rVV10", "program": "dft", "energy_above_hull_meV_per_atom": 162, "magnetic_order": "none"}, "notes_on_the_results": {"notes": ["Among the atoms of Au, Vzz lies along 2 different directions.", "By Löwdin's projections in the DFT code, Au's d orbitals hold 9.56 electrons, and dxy + dx²−y² − (dxz + dyz)/2 − dz² is +0.36, with z along the axis of Vzz. These counts move charge from anions to cations, so they compare only between sites with like neighbours, and to about 0.03 electron. A positive imbalance makes Vzz more positive, but uneven p orbitals, which aren't counted, often outweigh it.", "The gradient at Au is less sure than the known error says. Those of linear gold(I) were 11 to 38% too small, and those of square-planar gold(III) up to 1.9 mm/s off, most of all where the measured one is near zero.", "Where the asymmetry is near 1, Vzz's sign and axis say little."]}, "run_times": {"this_property": ["r²SCAN+rVV10 single point with electric field gradients (72 atoms, 72 k-points): 52 s on 4 vCPUs (Intel Xeon).", "r²SCAN+rVV10 single point (72 atoms, 72 k-points): 66 s on 16 vCPUs (Intel Xeon).", "Together these used 21 vCPU-minutes."]}}